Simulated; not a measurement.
{"formula": "C9H13N3O3", "space_group": "P-1", "property": "orbital make-up of the electronic states", "method": {"name": "r²SCAN+rVV10, with Löwdin's projections of the states", "program": "our DFT code", "known_error": "In our tests on 61 crystals, our DFT code and VASP agreed within 0.05 eV on a centre and 1 point on a share nine times in ten, but another choice of orbitals often changes a share by 10 to 60% of itself, and typically moves a centre by 0.1 eV, or by 0.3 for an early metal's d and 0.7 for a metal's p."}, "notes": ["Our DFT code projects the states on free atoms' orbitals, made orthogonal by Löwdin's method, and our own script averages over energy, so counts and shares are approximate.", "A shell's centre is the mean energy of the middle 80% of its filled states, over all its element's atoms, and its marks are the means around their 10% and 90% points. Its count includes its share of the bonds, so a formally empty shell has one too.", "Energies are from the valence-band top, and states are counted down to −12 eV. A shell may have gaps between its marks, so its centre is a mean and needn't be a level. Weight in a distant band can pull a mark far out, and the centre too.", "The shares of the highest filled and the lowest empty state are means over any states that are degenerate with them. Those within 0.3 eV can differ, since a flatter band nearby can outweigh that state.", "The rest of the states lies in shells that aren't named, such as most elements' outer s, or in no orbital, as between the atoms.", "The remaining notes are on the crystal's structure and ground state.", "In a crystal of molecules, the gap in r²SCAN+rVV10 was typically 35 to 45% narrower than by G₀W₀ in our tests."], "caution": "Some of these results are doubtful; see the notes after them.", "values": {"filled_shells": {"C 2p": {"electrons_per_atom": 2.6, "centre_eV": -5.57, "lower_mark_eV": -9.2, "upper_mark_eV": -2.3}, "H 1s": {"electrons_per_atom": 0.7, "centre_eV": -5.67, "lower_mark_eV": -10.1, "upper_mark_eV": -2.1}, "O 2p": {"electrons_per_atom": 4.6, "centre_eV": -4.01, "lower_mark_eV": -8.3, "upper_mark_eV": -0.8}, "N 2p": {"electrons_per_atom": 3.2, "centre_eV": -4.56, "lower_mark_eV": -10.2, "upper_mark_eV": -0.3}}, "shares_within_0.3_eV_of_the_valence_band_top_percent": {"N 2p": 52, "O 2p": 18, "C 2p": 13, "H 1s": 12, "the rest": 6}, "shares_within_0.3_eV_of_the_conduction_band_bottom_percent": {"C 2p": 59, "N 2p": 32, "O 2p": 4, "H 1s": 1, "the rest": 4}, "shares_of_the_highest_filled_state_percent": {"N 2p": 52, "O 2p": 18, "C 2p": 15, "H 1s": 10, "the rest": 5}, "shares_of_the_lowest_empty_state_percent": {"C 2p": 60, "N 2p": 31, "O 2p": 5, "H 1s": 1, "the rest": 4}}, "structure": {"cell": {"a": 5.023, "b": 5.194, "c": 18.216, "alpha": 88.01, "beta": 87.61, "gamma": 84.07}, "sites": [["C", "2i", 0.0507, 0.1969, 0.0829], ["C", "2i", 0.1662, 0.1555, 0.4112], ["C", "2i", 0.2313, 0.2101, 0.3306], ["C", "2i", 0.2033, 0.257, 0.1437], ["C", "2i", 0.1074, 0.432, 0.6672], ["C", "2i", 0.2581, 0.5667, 0.2412], ["C", "2i", 0.1665, 0.6441, 0.9368], ["C", "2i", 0.1651, 0.4946, 0.5867], ["C", "2i", 0.2365, 0.4161, 0.8963], ["H", "2i", 0.1109, 0.0958, 0.2973], ["H", "2i", 0.1179, 0.0215, 0.0543], ["H", "2i", 0.1983, 0.9485, 0.4245], ["H", "2i", 0.0452, 0.3836, 0.5527], ["H", "2i", 0.234, 0.7767, 0.2355], ["H", "2i", 0.2963, 0.2563, 0.4451], ["H", "2i", 0.15, 0.224, 0.6786], ["H", "2i", 0.2889, 0.6824, 0.9822], ["H", "2i", 0.2409, 0.5332, 0.7], ["H", "2i", 0.4427, 0.1511, 0.3178], ["H", "2i", 0.4662, 0.4934, 0.2309], ["H", "2i", 0.3774, 0.445, 0.5729], ["H", "2i", 0.5112, 0.8941, 0.118], ["O", "2i", 0.1078, 0.7645, 0.5704], ["O", "2i", 0.4109, 0.123, 0.1647], ["O", "2i", 0.4466, 0.2574, 0.9169], ["N", "2i", 0.1096, 0.4777, 0.1793], ["N", "2i", 0.1729, 0.4865, 0.3136], ["N", "2i", 0.1026, 0.3566, 0.8403]], "relaxed_in": "r²SCAN+rVV10", "starting_structure": "a measured one from the Crystallography Open Database"}, "ground_state": {"method": "r²SCAN+rVV10", "program": "our DFT code", "energy_above_hull_meV_per_atom": 246, "magnetic_order": "none"}, "notes_on_the_results": {"notes": ["What a shell has below the lowest energy that is counted, as in the 2s bands of N, O and F, is left out, so its count can be short. That limit may run through a band here, so the marks and centres of H 1s and N 2p may depend on it.", "The remaining notes are on the crystal's structure and ground state.", "The crystal's relaxation moved far from the starting structure.", "Its volume ends 8% smaller than in the measured structure from which it began. The calculation leaves out thermal and zero-point expansion."]}, "run_times": {"this_property": ["Our DFT code, r²SCAN+rVV10 single point with density of states (56 atoms, 75 k-points, 363-point k-mesh for the density of states): 90 s on 16 vCPUs (AMD EPYC)."]}}